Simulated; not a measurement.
{"formula": "CaTe2O5", "space_group": "P2_1/c", "property": "the electronic and static permittivities, Born charges and optical vibrations at Γ", "method": {"name": "the dielectric response, starting from the crystal as relaxed in B3LYP", "program": "our DFT code", "run_in": "B3LYP", "by_quantity": ["birefringence: B3LYP, of the electrons alone, at long wavelengths; in size", "refractive index: B3LYP, of the electrons alone, at long wavelengths"], "in_general": "Perturbation theory gives the electronic permittivity and, except in most magnets, the Born charges. Where it can't take the ground state's functional, another stands in. Harmonic vibrations give the ions' part. Against measurements, r²SCAN's electronic permittivity was typically 5% off (HSE06's 2%), at worst 31% high or 66% low, and the top frequency 3%. Across 120 crystals, r²SCAN's static permittivity was typically 4% off below 20, and 21% above. Our DFT code gives the electrons' response and force constants. A repeat uses VASP. Our own scripts take slopes where runs give only forces or Berry phases, impose symmetry and sum rules, find the modes, and apply Gonze and Lee's formulas.", "caveats": ["Our DFT code calculated the response to a field and the vibrations at Γ by perturbation theory in B3LYP, for the relaxed crystal. The force constants come from a coarser k-mesh than usual, and are corrected by the change that r²SCAN shows between the two. The field's k-mesh was a little too coarse. So the response is corrected by two thirds of the change that r²SCAN shows from that mesh to a converged one, since HSE06's electronic permittivity changed by about that share in our tests.", "Those differ slightly, which adds to the error of any difference between the runs, and can by itself fail a check."]}, "values": {"electronic_permittivity": 3.19, "static_permittivity": 11.7, "refractive_index": 1.786, "birefringence": 0.159, "lowest_optical_vibration_at_Γ_in_cm⁻¹": 46, "highest_vibration_at_Γ_without_the_longitudinal_shift_in_cm⁻¹": 791, "highest_vibration_at_Γ_with_the_longitudinal_shift_in_cm⁻¹": 792}, "structure": {"cell": {"a": 9.791, "b": 5.953, "c": 11.118, "beta": 113.34}, "sites": [["Ca", "4e", 0.036, 0.1893, 0.1443], ["Te", "4e", 0.2486, 0.6757, 0.2089], ["Te", "4e", 0.3508, 0.1367, 0.4866], ["O", "4e", 0.1161, 0.6463, 0.5778], ["O", "4e", 0.1226, 0.5253, 0.2713], ["O", "4e", 0.2167, 0.5053, 0.8372], ["O", "4e", 0.2223, 0.087, 0.5906], ["O", "4e", 0.4668, 0.609, 0.0831]], "relaxed_in": "B3LYP", "starting_structure": "a measured one from the Crystallography Open Database"}, "notes_on_the_results": {"notes": ["Our DFT code calculated the response to a field and the vibrations at Γ by perturbation theory in B3LYP, for the relaxed crystal. The force constants come from a coarser k-mesh than usual, and are corrected by the change that r²SCAN shows between the two. The field's k-mesh was a little too coarse. So the response is corrected by two thirds of the change that r²SCAN shows from that mesh to a converged one, since HSE06's electronic permittivity changed by about that share in our tests. Uncorrected, its mean is 3.18.", "Electronic permittivity ε∞, with the ions held: 2.96 along b, and from 3.07 to 3.54 in the plane of a and c, with a mean of 3.19. Well below the gap and above the vibrations, the mean gives a refractive index of 1.786, and the birefringence is 0.159.", "Born charges in e, as means over directions, with their range over an element's sites: Ca +2.61, Te +3.38 to +3.44, O −2.21 to −1.69.", "Static permittivity, with the ions free and the cell held: 9.39 along b, and from 7.76 to 18.0 in the plane of a and c, with a mean of 11.7. Of the 8.53 that the ions add to the mean, 1.15 comes from the vibration at 54 cm⁻¹ (kinetic energy 75% Te and 19% O), 0.84 from that at 233 cm⁻¹ (73% Ca, 14% O and 13% Te) and 0.78 from that at 309 cm⁻¹ (74% O and 22% Te). The lowest vibration that adds 0.1 or more is at 51 cm⁻¹ (82% Te and 15% O), and adds 0.15. The polar vibrations' mean frequency, weighted by what each adds and taken over inverse squares, is 95 cm⁻¹.", "Optical vibrations at Γ, without the longitudinal shift, run from 46 to 791 cm⁻¹, and number 93. The lowest one's kinetic energy is 68% Te, 21% O and 11% Ca, and the highest one's 92% O. With the field that a long polar wave brings, the highest frequency in any direction is 792 cm⁻¹."]}, "run_times": {"this_calculation": ["Our DFT code, B3LYP DFPT Γ-point phonons with their ground state (32 atoms, 9 k-points): 57 min on 32 vCPUs (AMD EPYC).", "Our DFT code, r²SCAN DFPT Γ-point phonons with their ground state, 2 runs (32 atoms): 47 s (9 k-points) and 76 s (16 k-points) on 16 vCPUs (AMD EPYC).", "Our DFT code, B3LYP single point (32 atoms, 9 k-points): 29 s on 16 vCPUs (AMD EPYC).", "Our DFT code, B3LYP DFPT permittivity and Born charges with their ground state (32 atoms, 9 k-points): 9.9 min on 32 vCPUs (Intel Xeon).", "Our DFT code, r²SCAN DFPT permittivity and Born charges with their ground state (32 atoms, 9 k-points): 2.3 min on 16 vCPUs (Intel Xeon).", "Our DFT code, r²SCAN DFPT permittivity and Born charges with their ground state (32 atoms, 16 k-points, 16-point k-mesh for the density and further k-points of its own for the field's response): 27 s on 16 vCPUs (AMD EPYC).", "Together these used 37 vCPU-hours."]}}